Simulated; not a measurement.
{"formula": "BaMg2Ni", "space_group": "Cmcm", "property": "optical response and colour of a metal", "method": {"name": "r²SCAN", "program": "dft", "known_error": "In our tests on 21 metals, its reflectance near 633 nm missed the measured one by 4 percentage points in the median, but by 19 to 28 in copper, TiN and AuAl₂, and in an earlier test by 38 in VN."}, "notes": ["The spectrum is that of independent particles, without local fields or spin–orbit coupling. The free electrons' damping isn't calculated, but taken as 0.1 eV. The transitions between bands are smeared by 0.1 eV, and their lifetimes, which would smooth peaks and dips, are left out.", "A reflectance is a flat surface's at normal incidence, and the colour is that of its mirror reflection in daylight. They and ε are means over polarisations. The film is free-standing and has that mean ε, and the sunlight is AM1.5G. The sphere is far smaller than the wavelength, and a value for a range is a mean over photon energy. The dip is the lowest clear local minimum from 390 to 750 nm, and its place is only rough.", "The lowest plasmon is taken as the first energy at which ε₁ rises through zero with an ε₂ under 2, or under 5 if that zero is sharp. The strongest peak of energy loss can lie far higher. Over 8 eV ε₁ often grazes zero, so the plasmon can be many eV wide, and another zero could have counted. Its energy hasn't been tested against measurement."], "values": {"unscreened_plasma_energy_of_free_electrons_eV": 3.59, "least_unscreened_plasma_energy_over_polarisations_eV": 2.85, "polarisation_of_plasmon_and_onset": "along a", "lowest_plasmon_eV": 9.13, "interband_onset_eV": null, "reflectance_percent": {"450 nm": 61, "550 nm": 58, "633 nm": 57, "650 nm": 58}, "permittivity_at_633_nm": {"ε1": -5.2, "ε2": 15}, "dip_in_reflectance": {"wavelength_nm": 600, "reflectance_percent": 57}, "interband_ε2": {"0.5 eV": 60, "0.75 eV": 43, "1 eV": 27, "1.25 eV": 23, "1.5 eV": 17, "2 eV": 15, "3 eV": 7.2, "5 eV": 2.6}, "plasmonic_quality_−ε1/ε2_at_633_nm": 0.34, "colour_CIELAB": {"L*": 81, "a*": 0, "b*": -2, "C*": 2}, "sunlight_absorbed_by_an_opaque_piece_percent": 38, "daylight_through_a_10_nm_film_percent": 30, "width_of_hyperbolic_range_eV": 0.0, "absorption_of_a_small_sphere_in_water_um2_per_um3": {"400 to 700 nm": 22, "700 to 1350 nm": 6.5}, "mean_interband_ε2_from_800_to_2500_nm": 32}, "structure": {"cell": {"a": 4.39, "b": 11.658, "c": 8.157}, "sites": [["Ba", "4c", 0, 0.0456, 0.25], ["Mg", "8f", 0, 0.3214, 0.0642], ["Ni", "4c", 0, 0.7746, 0.25]], "relaxed_in": "r²SCAN", "starting_structure": "a calculated one from the Alexandria database"}, "ground_state": {"method": "r²SCAN", "program": "dft", "energy_above_hull_meV_per_atom": 83, "magnetic_order": "none"}, "notes_on_the_results": {"notes": ["The free electrons' plasma energy is 3.59 eV (4.0 along a, 2.8 along b and 3.8 along c). The plasmon is given for light polarised along a, where the crystal conducts best. With the transitions between bands, the lowest plasmon lies at 9.13 eV, where that polarisation's ε₁ rises through zero and ε₂, with the free electrons' part, is 0.73.", "For light polarised along a, the ε₂ of the transitions between bands is already over 1 at 0.3 eV, the lowest energy that is looked at, so no onset is given. A clear window, in which it stays under 1 just above the plasmon, is looked for only where the plasmon lies under 5 eV.", "At 633 nm, by axis, ε is −9.6 + 16i along a, −0.77 + 17i along b and −5.2 + 12i along c. Depending on the polarisation, it reflects 64% along a, 52% along b and 56% along c, a contrast of 13 points by the unrounded values.", "Between 0.5 and 5 eV, a small sphere of it in water absorbs with its most prominent peak at 4.48 eV, where its cross-section for each volume is 153 μm² per μm³ and ε is −2.6 + 2.3i for the polarisation that absorbs most. The sphere's plasmon needs ε₁ near −3.5 and a small ε₂.", "From 1.44 eV to 1.80 eV, ε₁ is negative for one polarisation and positive for another. But to count as hyperbolic it has to be larger in size than ε₂ in both, and no such range is 0.05 eV wide. Within that stretch it comes nearest at 1.60 eV, where ε is −9.4 + 20i along a, 1.8 + 17i along b and −7.4 + 15i along c."]}, "run_times": {"this_property": ["r²SCAN single point with independent-particle optics (8 atoms, 288 k-points, 144-point k-mesh for the optics, 128 bands, k·p interpolation between the k-points): 1.7 min on 4 vCPUs (Intel Xeon)."]}}